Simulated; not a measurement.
{"formula": "SrAu", "space_group": "Pnma", "property": "optical response and colour of a metal", "method": {"name": "r²SCAN", "program": "dft", "known_error": "In our tests on 21 metals, its reflectance near 633 nm missed the measured one by 4 percentage points in the median, but by 19 to 28 in copper, TiN and AuAl₂, and in an earlier test by 38 in VN."}, "notes": ["The spectrum is that of independent particles, without local fields or spin–orbit coupling. The free electrons' damping isn't calculated, but taken as 0.1 eV. The transitions between bands are smeared by 0.1 eV, and their lifetimes, which would smooth peaks and dips, are left out.", "A reflectance is a flat surface's at normal incidence, and the colour is that of its mirror reflection in daylight. They and ε are means over polarisations. The film is free-standing and has that mean ε, and the sunlight is AM1.5G. The sphere is far smaller than the wavelength, and a value for a range is a mean over photon energy.", "r²SCAN puts the filled d bands of Au too high, so any transitions from them begin too low, in a true metal by some tenths of an eV.", "The lowest plasmon is taken as the first energy at which ε₁ rises through zero with an ε₂ under 2, or under 5 if that zero is sharp. The strongest peak of energy loss can lie far higher."], "values": {"unscreened_plasma_energy_of_free_electrons_eV": 3.55, "least_unscreened_plasma_energy_over_polarisations_eV": 3.05, "polarisation_of_plasmon_and_onset": "along b", "lowest_plasmon_eV": 7.52, "interband_onset_eV": null, "reflectance_percent": {"450 nm": 37, "550 nm": 49, "633 nm": 64, "650 nm": 64}, "permittivity_at_633_nm": {"ε1": -7.0, "ε2": 7.6}, "interband_ε2": {"0.5 eV": 33, "0.75 eV": 35, "1 eV": 39, "1.25 eV": 26, "1.5 eV": 15, "2 eV": 6.8, "3 eV": 5.4, "5 eV": 4.4}, "plasmonic_quality_−ε1/ε2_at_633_nm": 0.93, "colour_CIELAB": {"L*": 76, "a*": 11, "b*": 16, "C*": 20}, "sunlight_absorbed_by_an_opaque_piece_percent": 41, "daylight_through_a_10_nm_film_percent": 56, "width_of_hyperbolic_range_eV": 0.0, "absorption_of_a_small_sphere_in_water_um2_per_um3": {"400 to 700 nm": 37, "700 to 1350 nm": 6.5}, "mean_interband_ε2_from_800_to_2500_nm": 31}, "structure": {"cell": {"a": 8.036, "b": 4.73, "c": 6.179}, "sites": [["Sr", "4c", 0.1817, 0.25, 0.1343], ["Au", "4c", 0.0388, 0.25, 0.6342]], "relaxed_in": "r²SCAN", "starting_structure": "a calculated one from the Alexandria database"}, "ground_state": {"method": "r²SCAN", "program": "dft", "energy_above_hull_meV_per_atom": 0, "magnetic_order": "none"}, "notes_on_the_results": {"notes": ["The free electrons' plasma energy is 3.55 eV (3.6 along a, 3.9 along b and 3.0 along c). The plasmon is given for light polarised along b, where the crystal conducts best. That polarisation's ε₁ first rises through zero at 0.67 eV, but with an ε₂ of 49 that is too damped to count as a plasmon. The lowest zero that is sharp, or has little loss, is the plasmon at 7.52 eV. By axis, the lowest plasmons are: 3.82 eV (a zero at 3.15 eV is too damped) along a, 7.52 eV (a zero at 0.67 eV is too damped) along b and 4.29 eV (a zero at 0.55 eV is too damped) along c.", "Up to 8 eV, the mean ε₂ of the transitions between bands has local peaks of 40 at 0.9 eV, 6.9 at 3.5 eV and 4.4 at 4.9 eV. For light polarised along b, the ε₂ of the transitions between bands is already over 1 at 0.3 eV, the lowest energy that is looked at, so no onset is given. A clear window, in which it stays under 1 just above the plasmon, is looked for only where the plasmon lies under 5 eV.", "At 633 nm, by axis, ε is −5.3 + 11i along a, −9.5 + 5.4i along b and −6.2 + 6.8i along c. Depending on the polarisation, it reflects 56% along a, 75% along b and 61% along c, a contrast of 19 points.", "Between 0.5 and 5 eV, a small sphere of it in water absorbs with its most prominent peak at 4.08 eV, where its cross-section for each volume is 70 μm² per μm³ and ε is −1.9 + 3.4i for the polarisation that absorbs most. The sphere's plasmon needs ε₁ near −3.5 and a small ε₂.", "From 3.82 eV to 5.53 eV, ε₁ is negative for one polarisation and positive for another, and that is the widest of several such stretches. But to count as hyperbolic it has to be larger in size than ε₂ in both, and no such range is 0.05 eV wide. Within that stretch it comes nearest at 4.00 eV, where ε is 1.3 + 1.9i along a, −1.4 + 4.9i along b and −2.4 + 4.2i along c."]}, "run_times": {"this_property": ["r²SCAN single point with independent-particle optics (8 atoms, 280 k-points, 140-point k-mesh for the optics, 144 bands, k·p interpolation between the k-points): 2.2 min on 4 vCPUs (Intel Xeon)."]}}